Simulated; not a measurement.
{"formula": "AsSF", "space_group": "P2_1/m", "property": "Bader charges", "method": {"name": "r²SCAN+rVV10, with Bader's analysis of the density", "program": "our DFT code", "known_error": "In our tests on over 100 crystals, our DFT code's and VASP's mean charges of an element differed by 0.01 e in the median, and by about 0.3 e at most, in perchlorates, where our DFT code's match a calculation with all the electrons."}, "notes": ["A Bader charge is not an oxidation state: in a salt it's usually smaller, and in an alloy it also counts how the atoms share the space.", "Our own script averages the atoms' charges, and gives any maximum of the density on a bond between two like atoms of a non-metal or metalloid to those atoms.", "The remaining notes are on the crystal's structure and ground state.", "The gap in r²SCAN+rVV10 is typically 20 to 30% too narrow, by our tests."], "caution": "The crystal's structure or ground state is in some doubt; see the notes after the results.", "values": {"mean_charges_e": {"As": 1.26, "S": -0.54, "F": -0.72}, "mean_basin_volumes_Å3": {"As": 17.8, "S": 28.8, "F": 15.2}}, "structure": {"cell": {"a": 4.668, "b": 3.266, "c": 8.117, "beta": 92.7}, "sites": [["As", "2e", 0.2366, 0.25, 0.1702], ["S", "2e", 0.764, 0.25, 0.6393], ["F", "2e", 0.6166, 0.25, 0.1407]], "relaxed_in": "r²SCAN+rVV10", "starting_structure": "a calculated one from the Alexandria database"}, "ground_state": {"method": "r²SCAN+rVV10", "program": "our DFT code", "energy_above_hull_meV_per_atom": 54, "magnetic_order": "none"}, "notes_on_the_results": {"notes": ["The remaining notes are on the crystal's structure and ground state.", "The crystal's relaxation began in space group P-1 with 6 atoms in the primitive cell, and ended within 0.03 Å of the higher symmetry of space group P2_1/m.", "Started from a learned potential's guess instead, DFT relaxes the crystal into another form, with space group C2/m and 20.57 Å³ per atom, which is 5 meV per atom lower."]}, "run_times": {"this_property": ["Our DFT code, r²SCAN+rVV10 single point with Bader charges (6 atoms, 324 k-points): 7 s on 16 vCPUs (AMD EPYC)."]}}